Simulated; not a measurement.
{"material": "amorphous AlN", "defect": "interstitial Cl", "method": "These results are calculated by density functional theory, in the hybrid HSE06 unless a key names another functional. The film is modelled by 6 periodic cells, with no surface, which were chosen from 12 for a low energy and a wide gap. First the learned potential PET-MAD-S 1.6 quenched them from the melt at about 100 K/ps, with springs to keep hot anions from pairing. r²SCAN then aged each by keeping whichever of over 100 local disturbances lowered it, and r²SCAN+rVV10 relaxed it to zero stress. Plain r²SCAN then relaxed its atoms once more. Each site is a random hollow of a cell. The film only relaxes about the defect, and isn't melted or annealed with it, so an impurity that was there during growth may be bonded otherwise. The search can move the defect by a bond or more, and to another place at each charge. Our plane-wave PAW DFT code relaxed each charge at fixed volume and spin, first in r²SCAN (500 eV) from distorted starts and from the neighbouring charges' structures, and then in HSE06 (450 eV) from the best of those, at the k-point (¼, ¼, ¼), with Γ too for the band edges. Spin–orbit coupling and zero-point motion are left out. Charged cells have Kumagai and Oba's correction, and vertical levels that of Gake et al., both in our own code, with the film's dielectric constants from perturbation theory in r²SCAN, at Γ in one to three of its cells. A carrier that is trapped away from the defect gets a point charge of its own, even in a neutral cell. Where such a neutral has one pair and no spin, the defect's point charge is shifted by the dipole of the ions' moves. With a distant carrier the correction is rough, and can be off by more than the error stated below.", "known_error": "In our tests, mostly on vacancies, H and main-group guests in oxides and nitrides, a site's thermodynamic level in HSE06 moved by 0.05 eV in VASP at the same structures (root mean square), by 0.2 in a cell four times as large, and by 0.2 with 60% more starts, which moved a mean of six sites by 0.1. Most hardly moved, and a few by 1 eV or more. Those starts moved HSE06's vertical levels by 0.4 eV, and formation energies in both HSE06 and r²SCAN by 0.2, apart from two sites in Si₃N₄. Where we compared them, HSE06's gaps of such cells lay from about 1.5 eV under measured ones (SiO₂ and AlN) to about 1 over (Nb₂O₅), so whether a level near an edge is in a real film's gap isn't settled.", "check_against_measurements": "We found no measured level of an identified defect in an amorphous nitride. In HSE06, eleven vertical levels in amorphous oxides were 0.9 eV from measured absorption, photoemission and detrapping energies (root mean square), which misses our bar of 0.6, though an absorption also has the attraction that these leave out. The error in a change was 1.2 eV, against 2.1 for predicting none. HSE06's thermodynamic levels in two silicate glasses failed against redox potentials in melts: under 80% of pairs were in order, and changes were worse than predicting none. A melt compensates each charge and these cells don't, and the errors follow the defect's charge, by about 1 eV for each unit.", "definitions": "A level is the Fermi level at which two relaxed charges are equal in energy, whatever barrier lies between them. A vertical level keeps the atoms of its first charge, and has no attraction between electron and hole. Each method's edges are its own highest filled and lowest empty levels of the same cell with nothing added. They can be tail states, and they and the film's own traps can lie on the miscoordinated atoms that a fast quench leaves. U is the level at which a charge gains an electron less that at which it loses one. It is given only at sites where every carrier is on or beside the defect, so its mean needn't be the difference of the mean levels. A carrier counts as spread if under about half of it lies in a sphere of 15 atoms' volume. So small a cell can't hold a shallow, hydrogen-like state. A state with no unpaired electron is spin-restricted. Some vertical levels' final states were also tried with two unpaired electrons, of parallel or opposed spins, and the lowest that is on or beside the defect counts. Each method has its own state of each charge, which is the lowest that it found before any correction, except that one with a spread carrier has to be 0.7 eV lower to count, and one with a carrier trapped elsewhere 0.5 eV. Charges that weren't tried can be lower, as the film itself can trap further carriers. A bond is any contact within 0.45 Å of the covalent radii's sum that no third atom bridges at over 80°. But two cations, or two anions, that have two N or O neighbours in common count as bonded only if they share a filled orbital near the gap. Formation energies have the Fermi level at the method's own valence edge, and exchange atoms with Cl₂ molecules. They leave out what the glass itself gained, where undoing the defect shows a gain. An atom's spin or share is that in its Voronoi cell. Where a state lists contacts between the film's cations, two that have an N or O neighbour in common appear only if they share a filled orbital near the gap. A real bond can be missing from that list.", "charges_tried": ["+1", "0", "−1"], "site": "4 of 6", "place_angstrom": [9.15, 3.96, 3.35], "the_host_cells_atoms_by_number_of_bonds_in_r2scan": {"Al": {"3": 1, "4": 46, "5": 7}, "N": {"3": 2, "4": 48, "5": 4}}, "structure_before_relaxing_made_from_the_r2scan_host": {"lattice_angstrom": [[10.64, 0.032, 0.076], [0.032, 10.43, -0.013], [0.077, -0.012, 10.576]], "positions_angstrom": {"Al1": [0.08, 3.07, 1.51], "Al2": [3.07, 3.38, 2.06], "Al3": [7.61, 7.32, 9.14], "Al4": [1.9, 0.42, 2.37], "Al5": [6.91, 9.7, 7.5], "Al6": [1.07, 4.01, 9.24], "Al7": [3.05, 5.89, 10.3], "Al8": [10.5, 1.34, 9.67], "Al9": [6.31, 9.8, 10.33], "Al10": [8.02, 2.43, 0.24], "Al11": [1.27, 5.25, 1.97], "Al12": [1.9, 6.52, 4.48], "Al13": [4.07, 3.33, 9.37], "Al14": [9.0, 4.56, 8.73], "Al15": [5.57, 10.04, 2.49], "Al16": [0.2, 6.33, 6.88], "Al17": [3.34, 9.03, 0.44], "Al18": [6.84, 1.03, 5.59], "Al19": [6.19, 1.98, 8.67], "Al20": [9.83, 1.32, 5.18], "Al21": [0.32, 9.42, 4.92], "Al22": [7.14, 7.57, 1.67], "Al23": [8.48, 9.58, 3.5], "Al24": [8.55, 4.41, 5.58], "Al25": [6.03, 8.56, 4.52], "Al26": [3.07, 5.5, 7.19], "Al27": [9.64, 6.77, 3.81], "Al28": [3.93, 2.73, 6.53], "Al29": [3.9, 0.07, 8.43], "Al30": [5.58, 2.26, 0.91], "Al31": [10.1, 0.77, 2.19], "Al32": [7.27, 4.97, 2.44], "Al33": [9.98, 9.31, 7.76], "Al34": [0.58, 8.18, 1.86], "Al35": [7.62, 2.28, 3.06], "Al36": [5.61, 3.94, 4.78], "Al37": [4.65, 7.67, 8.6], "Al38": [6.13, 4.9, 7.8], "Al39": [1.31, 8.48, 9.44], "Al40": [6.55, 5.11, 10.47], "Al41": [1.56, 1.09, 7.09], "Al42": [4.76, 6.52, 5.56], "Al43": [9.36, 9.02, 0.22], "Al44": [3.12, 8.49, 3.56], "Al45": [0.72, 3.85, 6.39], "Al46": [4.42, 5.67, 2.53], "Al47": [8.21, 7.48, 5.93], "Al48": [4.45, 10.44, 5.56], "Al49": [2.36, 1.4, 10.29], "Al50": [4.65, 2.03, 3.53], "Al51": [9.65, 6.08, 0.57], "Al52": [1.67, 2.32, 4.13], "Al53": [2.36, 8.47, 6.65], "Al54": [8.63, 2.49, 7.47], "N55": [3.01, 5.25, 1.38], "N56": [9.71, 9.47, 2.03], "N57": [10.6, 0.18, 6.51], "N58": [4.95, 9.48, 0.95], "N59": [7.79, 4.22, 7.28], "N60": [4.72, 4.62, 6.38], "N61": [1.64, 5.47, 5.97], "N62": [10.68, 4.83, 8.02], "N63": [0.83, 1.36, 0.94], "N64": [3.75, 7.24, 6.98], "N65": [3.74, 6.7, 3.94], "N66": [1.8, 8.37, 4.89], "N67": [5.96, 6.11, 1.59], "N68": [8.29, 8.37, 7.62], "N69": [3.0, 1.65, 3.05], "N70": [4.53, 3.91, 3.27], "N71": [0.29, 4.58, 0.42], "N72": [9.78, 2.97, 5.95], "N73": [6.18, 9.81, 5.86], "N74": [5.14, 1.95, 5.31], "N75": [9.07, 2.22, 1.83], "N76": [2.22, 9.07, 2.0], "N77": [7.67, 8.48, 10.61], "N78": [9.43, 6.05, 5.59], "N79": [1.22, 3.64, 2.88], "N80": [6.49, 6.97, 5.33], "N81": [6.93, 3.66, 1.12], "N82": [2.08, 2.57, 5.98], "N83": [2.85, 4.7, 8.9], "N84": [5.98, 6.44, 8.87], "N85": [4.34, 1.9, 8.16], "N86": [7.38, 3.95, 4.11], "N87": [0.79, 7.99, 7.64], "N88": [1.35, 2.11, 8.81], "N89": [9.18, 2.68, 9.31], "N90": [6.01, 1.41, 2.54], "N91": [8.37, 5.76, 9.91], "N92": [7.35, 1.2, 7.38], "N93": [10.2, 10.01, 9.45], "N94": [0.72, 6.65, 3.0], "N95": [8.64, 6.3, 2.25], "N96": [5.84, 3.79, 9.25], "N97": [2.64, 10.11, 9.72], "N98": [5.47, 9.42, 8.65], "N99": [0.48, 0.73, 3.77], "N100": [3.13, 7.59, 9.82], "N101": [10.71, 7.64, 0.24], "N102": [6.7, 1.21, 10.29], "N103": [3.04, 10.24, 6.79], "N104": [3.68, 2.52, 0.43], "N105": [9.35, 8.5, 4.69], "N106": [8.22, 0.94, 4.32], "N107": [6.93, 8.87, 2.96], "N108": [4.47, 9.58, 3.95], "Cl109": [9.15, 3.96, 3.35]}}, "gap_in_hse06_ev": 3.6, "gap_in_r2scan_ev": 2.86, "levels": [{"charges": "+1/0", "above_valence_edge_in_hse06_ev": null, "below_conduction_edge_in_hse06_ev": null, "notes_on_hse06": ["Here there is no value, as at charge +1 two holes may do better in the bond that they make in the cell with nothing added, which the search didn't settle."]}, {"charges": "0/−1", "above_valence_edge_in_hse06_ev": 0.96, "below_conduction_edge_in_hse06_ev": 2.64, "above_valence_edge_in_r2scan_ev": 0.43}, {"charges": "+1/−1", "above_valence_edge_in_hse06_ev": null, "below_conduction_edge_in_hse06_ev": null, "notes_on_hse06": ["Here there is no value, as at charge +1 two holes may do better in the bond that they make in the cell with nothing added, which the search didn't settle."]}], "vertical_levels": [{"from_charge": "0", "to_charge": "+1", "above_valence_edge_in_hse06_ev": -0.44, "below_conduction_edge_in_hse06_ev": 4.04, "notes_on_hse06": ["Here it lies within the valence band."]}, {"from_charge": "0", "to_charge": "−1", "above_valence_edge_in_hse06_ev": 2.64, "below_conduction_edge_in_hse06_ev": 0.96}], "gained_by_the_glass_itself_in_hse06_ev": 0.15, "gained_by_the_glass_itself_in_r2scan_ev": 0.15, "states_in_hse06": [{"charge": "+1", "unpaired_electrons": 0, "carriers": "on or beside the defect", "lowest_of_the_charges_tried_at_fermi_levels": "unknown, as one charge has no reliable energy", "bonds_of_the_added_Cl": "N at 1.75, Al at 2.43, Al at 2.59 Å", "new_bonds_between_anions": ["N95–Cl109 at 1.75 Å"], "other_minima": [{"uncorrected_energy_over_this_in_hse06_ev": 0.79, "unpaired_electrons": 2}], "unpaired_electrons_tried_in_either_method": [0, 2], "starts": {"HSE06": 2, "r²SCAN": 21}, "largest_force_ev_per_angstrom": 0.016, "relaxed_positions_of_atoms_that_moved_over_0.15_angstrom": {"Al22": [6.47, 7.92, 1.43], "Al27": [9.74, 6.86, 3.97], "Al32": [7.1, 4.95, 2.5], "N58": [5.1, 9.2, 0.99], "N79": [1.37, 3.55, 2.82], "N95": [8.79, 5.93, 2.45], "Cl109": [9.67, 4.57, 3.11]}}, {"charge": "0", "unpaired_electrons": 1, "carriers": "on or beside the defect", "lowest_of_the_charges_tried_at_fermi_levels": "unknown, as one charge has no reliable energy", "formation_energy_in_hse06_ev": 2.01, "formation_energy_in_r2scan_ev": 1.85, "bonds_of_the_added_Cl": "Al at 2.39, Al at 2.48, Al at 2.52 Å", "atoms_with_most_spin": [{"atom": "N95", "spin": 0.76, "from_the_added_atom_angstrom": 2.5, "bonds": "Al at 1.92, Al at 1.95, Al at 2.00 Å"}, {"atom": "Cl109", "spin": 0.15}], "unpaired_electrons_tried_in_either_method": [1], "starts": {"HSE06": 1, "r²SCAN": 13}, "largest_force_ev_per_angstrom": 0.017, "relaxed_positions_of_atoms_that_moved_over_0.15_angstrom": {"Al22": [6.51, 7.91, 1.43], "N58": [5.1, 9.2, 0.99], "N75": [9.05, 2.09, 1.74], "N79": [1.47, 3.55, 2.75], "N86": [7.22, 3.94, 4.19], "Cl109": [9.73, 4.27, 3.44]}}, {"charge": "−1", "unpaired_electrons": 0, "lowest_of_the_charges_tried_at_fermi_levels": "unknown, as one charge has no reliable energy", "formation_energy_in_hse06_ev": 2.98, "formation_energy_in_r2scan_ev": 2.28, "correction_included_in_hse06_ev": 0.01, "bonds_of_the_added_Cl": "Al at 2.39, Al at 2.42, Al at 2.54 Å", "unpaired_electrons_tried_in_either_method": [0], "starts": {"HSE06": 1, "r²SCAN": 11}, "largest_force_ev_per_angstrom": 0.019, "relaxed_positions_of_atoms_that_moved_over_0.15_angstrom": {"N69": [3.08, 1.52, 3.07], "N75": [9.06, 2.09, 1.74], "N79": [1.5, 3.56, 2.74], "N86": [7.22, 3.94, 4.19], "Cl109": [9.77, 4.2, 3.52]}}]}